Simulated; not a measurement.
{"kind": "the pinning of a ferroelectric domain wall by a point defect", "material": "Hf₀.₅Zr₀.₅O₂ (ordered, in planes that alternate along c)", "phase": "the polar orthorhombic phase (Pca2₁), with its long axis a, its polar and spacer layers of oxygen stacked along b, and its polar axis c. Its non-polar parent is taken as the cubic fluorite", "condition": "on its own relaxed lattice", "wall": "180° wall on (010), with the tetragonal pattern kept and the polar layers in register", "domains": "B is A under the operation (−a,b,−c) about a cation's site of the cubic fluorite. The tetragonal pattern is the oxygen columns' alternating shift along a.", "route": "As the wall moves, each oxygen stays within its own tetrahedron of cations.", "defect": "W in place of Hf, with a charge of +2", "site": "at (0, 0, 0) of the non-polar parent's cell", "method": "Plane-wave PAW DFT at 0 K, with no applied field and no zero-point energy, in our DFT code, whose builds are named with the runs below. The main method is r²SCAN+rVV10, on whose forces the structures were relaxed. The periodic cell has 216 sites and two walls, and is 45 Å long. Its vectors are held at the clean cell's, midway through a step. The defect repeats every 7.3 Å along the wall, one to 53 Å², and every energy is for that area. A uniform background balances its charge, with no correction. Its images make a charged sheet, whose field can attract a wall that is more polarisable than a domain. One wall was put at 4 places, 5.0 Å apart. At each, the defect began on its own site, wherever the switching had carried that, and its diffusion wasn't searched. Deep in a domain the defect lies 13.9 Å or more from either wall. Each time DFT relaxed it, the learned potential PET-MAD then relaxed 11 shaken copies, and DFT tried the lowest other forms that it found, and those from the wall's other places, if any. PET-MAD also relaxed up to 8 starts each time with one nearby oxygen moved by about 1 Å. DFT tried up to three low forms from those, and any like forms from the other places, short of a hop, which lowered none of the structures. A wall's stated distance leaves out any slide or lean of under a fifth of a step. At its lowest place, the host's moves and any empty site count from a clean cell whose wall lies only about there, which can shift them by 0.1 Å or more. A climbing elastic band joins each place to the next. It began on the clean wall's path, and on another too where PET-MAD found a lower one from other orders of the moving rows. The values in r²SCAN, PBEsol, LDA and HSE06 are single points on the main method's structures, stretched to each one's own lattice, which tend to agree better than separate relaxations would. At this wall the LDA can favour the form halfway through a step, where it usually has no point. So its barriers, which count from a band's ends, can lie far under its highest climbs, as they did by 21 to 69% in three alloys that are rich in Zr. Our DFT code's energies are on a shifted 2×2×1 k-mesh, at a cutoff of 540 eV (510 in HSE06). Its search for lower electronic states was on for each of those points, which were closed shells, without spin.", "numerical_checks": "For 55 cases in AlN, GaN and ZnO, a cell of 1.5 or 2 times the area, with longer columns, changed 54 bindings by 0.012 eV on average (7% of their mean size, and 0.15 eV at most, though some under 0.04 eV rose by half or more), and one by 0.22 eV, or 46% (GaN's N vacancy with a charge of +3, which took another form in the wider cell). But the barrier through the defect, less the clean wall's, fell in 46 of the 47 that have one, on average by about 100% of its mean size, and in nine enough to change its sign. For three defects in PbTiO₃, at 2.25 times the area, those two changes were 27% and 87%. For six at HfO₂'s Pbca wall, at twice the area, they were 7% and 104%, and for a charged vacancy the second changed sign. At another of HfO₂'s (010) walls three bindings fell by 8 to 38%, most for a charged vacancy that had held the wall partway through a step. So barriers, and such bindings, hold only for the cell that is named. Other walls of fluorites, and the niobates, hadn't been compared so. In 16 cases VASP's bindings on the same structures differed by 4% on average. Three times as many shaken copies changed none of 15 defects in AlN, HfO₂ and PbTiO₃ by over 1 meV, but shakes can miss a lower form altogether. Only fluorites can have had such starts, and the method says if they did. ", "series": ["The 180° wall on (010), with the tetragonal pattern kept and the polar layers in register, moving so that each oxygen stays within its own tetrahedron of cations, in Hf₀.₅Zr₀.₅O₂ (ordered, in planes that alternate along c), on its own relaxed lattice, with a defect at (0, 0, 0) of the non-polar parent's cell, in a supercell of 216 sites, changing the defect", "The 180° wall on (010), with the tetragonal pattern kept and the polar layers in register, moving so that each oxygen stays within its own tetrahedron of cations, with W in place of a cation, with a charge of +2, at (0, 0, 0) of the non-polar parent's cell, in a supercell of 216 sites, changing the crystal"], "lab_check": "No measured wall energy, barrier or binding energy was found for HfO₂ or ZrO₂, so these values are unchecked. Of the first twelve 180° walls calculated in Hf₀.₅Zr₀.₅O₂, the main method's lowest is the one that is locally Pbca, which is the one that has been imaged (PMC8814215). That is a weak test, since earlier calculations agree. A preprint's line scans find more La at two of HfO₂'s walls than in the domains (arXiv:2603.15041), and our mark, set beforehand, was that La paired with a vacancy binds by over 0.05 eV at more than half of the walls. It does so at four of the six that were calculated, one of them by only 0.07 eV, and the other two give no binding, since the vacancy hops. That too is weak, as it tests only a sign, and our rule for telling a hop was settled after those runs.", "doubts": ["Some of these results are doubtful; see the notes after them."], "frame": "The wall lies in the xy plane, with the domain A above it and B below, and a step moves it upwards, so that B grows. From the non-polar parent, A's cations are shifted against its anions towards +x, and B's towards −x, and at a 90° wall both towards +z as well. A row is a line of atoms along x.", "meanings": "The binding energy is how far the lowest of the wall's places lies below the defect deep in the domain that it prefers. It's about zero or negative for a defect that repels the wall. The highest climb is the largest rise from any place to a later one as the wall passes, where steps beyond those calculated are taken to have the clean barrier.", "binding_energy_eV": {"r²SCAN+rVV10": 0.625, "r²SCAN": 0.642, "PBEsol": 0.561, "LDA": 0.535, "HSE06": 0.68}, "energy_deep_in_B_less_that_deep_in_A_eV": {"r²SCAN+rVV10": 0.0, "r²SCAN": 0.0, "PBEsol": 0.0, "LDA": 0.0, "HSE06": -0.001}, "clean_wall's_barrier_eV": {"r²SCAN+rVV10": 0.141, "r²SCAN": 0.158, "PBEsol": 0.127, "LDA": 0.08, "HSE06": 0.145}, "barrier_of_the_step_through_the_defect_upwards_and_downwards_eV": {"r²SCAN+rVV10": [0.327, 0.617], "r²SCAN": [0.303, 0.636], "PBEsol": [0.353, 0.593], "LDA": [0.398, 0.568], "HSE06": [0.342, 0.704]}, "highest_climb_to_pass_the_defect_upwards_and_downwards_eV": {"r²SCAN+rVV10": [0.766, 0.766], "r²SCAN": [0.799, 0.799], "PBEsol": [0.688, 0.688], "LDA": [0.615, 0.615], "HSE06": [0.826, 0.826]}, "agreement": "The methods agree on the sign of the defect's binding energy to the wall, and span 21% of the largest value. The methods agree on the sign of the barrier of the step through the defect, as the mean of its two directions, less the clean wall's, and span 23% of the largest value. The methods agree on the sign of the highest climb to pass the defect, in the harder direction, less the clean wall's barrier, and span 21% of the largest value.", "as_the_wall_passes": {"states": ["defect deep in A", "wall 8.9 Å below the defect", "top of band 1", "wall 3.8 Å below the defect", "top of band 2", "wall 2.5 Å above the defect", "defect deep in B"], "energies_eV": {"r²SCAN+rVV10": [0.0, -0.08, -0.049, -0.335, -0.008, -0.625, 0.0], "r²SCAN": [0.0, -0.077, -0.049, -0.309, -0.006, -0.642, 0.0], "PBEsol": [0.0, -0.079, -0.043, -0.322, 0.031, -0.561, 0.0], "LDA": [0.0, -0.093, -0.06, -0.365, 0.032, -0.535, 0.0], "HSE06": [0.0, -0.082, -0.058, -0.319, 0.023, -0.681, -0.001]}}, "in_r²SCAN+rVV10": {"clean_wall_energy_mJ_per_m2": 368, "single_domain": {"lattice_Å": {"a": 5.251, "b": 5.039, "c": 5.063}, "change_of_polarisation_as_the_wall_passes_by_Berry_phases_µC_per_cm2": 107.8}, "deep_in_A": {"W in place of Hf": {"distances_to_the_nearest_counter_ions_Å": [1.82, 1.94, 1.94, 1.99, 2.02, 2.16, 2.18, 3.29], "Bader_charge": 3.15}, "furthest_move_of_a_host_atom": "O, by 0.25 Å"}, "deep_in_B": {"W in place of Hf": {"distances_to_the_nearest_counter_ions_Å": [1.82, 1.94, 1.94, 1.99, 2.02, 2.16, 2.18, 3.29], "Bader_charge": 3.15}, "furthest_move_of_a_host_atom": "O, by 0.25 Å"}, "at_the_lowest_of_the_wall's_places": {"W in place of Hf": {"distances_to_the_nearest_counter_ions_Å": [1.83, 1.85, 1.89, 1.9, 2.04, 2.1, 2.91, 3.14], "Bader_charge": 3.16}, "furthest_move_of_a_host_atom": "O, by 0.41 Å"}}, "from_the_last_filled_level_to_the_first_empty_one_on_the_k-mesh_deep_in_A_deep_in_B_and_at_the_lowest_place_eV": {"about": "The charged sheet bends the bands across this cell, which can narrow these by 1 eV or more, and in a squat cell its images can widen them. So they're neither the crystal's gap nor a lone defect's level.", "r²SCAN+rVV10": [1.92, 1.94, 2.42], "HSE06": [2.83, 2.85, 3.34], "with_the_walls_and_no_defect": {"r²SCAN+rVV10": 4.5, "HSE06": 5.62}}, "structure_in_r²SCAN+rVV10": {"about": "The atoms within 3.9 Å of the defect at the lowest of the wall's places, in Å from it.", "atoms": ["W 0.000 0.000 0.000", "O -0.855 0.986 -1.277", "O 0.948 1.219 1.012", "O 1.536 -0.478 -0.993", "O -1.380 -0.579 1.166", "O -0.784 -1.632 -0.938", "O 1.018 -1.348 1.244", "O -1.554 1.956 1.494", "O 1.641 2.142 -1.605", "Zr 2.466 -2.294 0.108", "Zr -2.617 -2.229 0.015", "Hf -0.252 -2.292 2.614", "Zr 2.304 0.343 2.607", "O -3.418 -0.488 -1.010", "Hf -0.063 -2.521 -2.654", "Zr 2.456 0.443 -2.687", "O 0.680 -0.535 3.574", "Zr -2.660 0.407 -2.660", "Zr -2.760 0.390 2.603", "O -0.907 3.606 -0.993", "O 3.580 -0.673 1.276", "Hf -0.050 2.821 -2.641", "O 1.645 -3.142 -1.555", "O -1.284 -0.906 -3.553", "Zr 2.446 3.022 0.015"]}, "notes_on_the_results": {"doubts": ["At 1 of its places the flat wall was no minimum, and all or part of it moved with no barrier."]}, "run_times": ["r²SCAN+rVV10 relaxation of the unit cell in our DFT code, with starts or steps proposed by the learned potential PET-MAD, and its Berry phases (12 atoms): 55 s on 8 vCPUs (AMD EPYC).", "r²SCAN+rVV10 relaxations and elastic bands of a clean wall in our DFT code, with starts or steps proposed by the learned potential PET-MAD (108 atoms): 3,581 s on 8 vCPUs (AMD EPYC).", "r²SCAN+rVV10 single points in our DFT code, with a search for lower electronic states (108 atoms): 784 s on 8 vCPUs (AMD EPYC).", "r²SCAN+rVV10 relaxations and elastic bands of the clean wall in the defect's cell, in our DFT code, with starts or steps proposed by the learned potential PET-MAD (216 atoms): 1,965 s on 32 vCPUs (AMD EPYC).", "r²SCAN+rVV10 relaxations of the defect with the wall at one place, in our DFT code, with starts or steps proposed by the learned potential PET-MAD, 6 runs (216 atoms): 594 to 1,642 s each on 16 vCPUs (AMD EPYC, Intel Xeon).", "r²SCAN+rVV10 relaxations in our DFT code, where the defect's forms at the wall's places differed, from each other's (216 atoms): 1,275 s on 16 vCPUs (AMD EPYC).", "a search by the learned potential PET-MAD for forms of the defect with one anion moved far, and r²SCAN+rVV10 relaxations in our DFT code of any low ones, 6 runs: 86 to 264 s each on 16 vCPUs (AMD EPYC, Intel Xeon).", "r²SCAN+rVV10 elastic bands of one step of the wall, in our DFT code, with starts or steps proposed by the learned potential PET-MAD, 2 runs (216 atoms): 1,846 to 6,747 s each on 16 vCPUs (AMD EPYC, Intel Xeon).", "r²SCAN+rVV10 single points in our DFT code, with a search for lower electronic states, 2 runs (216 atoms): 1,004 to 5,319 s each on 16 vCPUs (AMD EPYC, Intel Xeon).", "r²SCAN relaxation of the unit cell in our DFT code, with starts or steps proposed by the learned potential PET-MAD, and its Berry phases (12 atoms): 61 s on 8 vCPUs (AMD EPYC).", "r²SCAN single points in our DFT code, with a search for lower electronic states, 2 runs (216 atoms): 987 to 1,772 s each on 16 vCPUs (AMD EPYC).", "PBEsol relaxation of the unit cell in our DFT code, with starts or steps proposed by the learned potential PET-MAD, and its Berry phases (12 atoms): 62 s on 8 vCPUs (AMD EPYC).", "PBEsol single points in our DFT code, with a search for lower electronic states, 2 runs (216 atoms): 329 to 484 s each on 16 vCPUs (Intel Xeon).", "LDA relaxation of the unit cell in our DFT code, with starts or steps proposed by the learned potential PET-MAD, and its Berry phases (12 atoms): 55 s on 8 vCPUs (AMD EPYC).", "LDA single points in our DFT code, with a search for lower electronic states, 2 runs (216 atoms): 239 to 484 s each on 16 vCPUs (AMD EPYC).", "HSE06 relaxation of the unit cell in our DFT code, with starts or steps proposed by the learned potential PET-MAD (12 atoms): 60 s on 8 vCPUs (AMD EPYC).", "HSE06 single points in our DFT code, with a search for lower electronic states (216 atoms): 147 s on one H200.", "HSE06 single points in our DFT code, with a search for lower electronic states (216 atoms): 17,028 s on 32 vCPUs (Intel Xeon)."]}